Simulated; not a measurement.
{"formula": "BaBiAs2", "space_group": "C2/m", "property": "orbital make-up of the electronic states", "method": {"name": "r²SCAN+rVV10, with Löwdin's projections of the states", "program": "our DFT code", "known_error": "In our tests on 61 crystals, our DFT code and VASP agreed within 0.05 eV on a centre and 1 point on a share nine times in ten, but another choice of orbitals often changes a share by 10 to 60% of itself, and typically moves a centre by 0.1 eV, or by 0.3 for an early metal's d and 0.7 for a metal's p."}, "notes": ["Our DFT code projects the states on free atoms' orbitals, made orthogonal by Löwdin's method, and our own script averages over energy, so counts and shares are approximate.", "A shell's centre is the mean energy of the middle 80% of its filled states, over all its element's atoms, and its marks are the means around their 10% and 90% points. Its count includes its share of the bonds, so a formally empty shell has one too.", "Energies are from the Fermi level, and states are counted down to −17 eV. A shell may have gaps between its marks, so its centre is a mean and needn't be a level. Weight in a distant band can pull a mark far out, and the centre too.", "Densities of states are of both spins, and are converged to about 5%, except beside narrow peaks and in dips. Those at the Fermi level are averaged over about 0.1 eV, so beside a steep edge they take in its tail.", "The rest of the states lies in shells that aren't named, such as most elements' outer s, or in no orbital, as between the atoms. Most metals' empty p shells aren't projected on, so their neighbours' counts and shares take in part of that weight.", "The empty d shell of Ba is projected on for the shares, and not for the counts.", "The d shell of Ba is wide enough to take in part of the neighbours' states, so its weight at the Fermi level can be too high.", "These states are calculated without spin–orbit coupling, which would split Ba 5p and Bi 6p."], "structure": {"cell": {"a": 10.318, "b": 8.062, "c": 6.327, "beta": 111.97}, "sites": [["Ba", "4i", 0.1497, 0, 0.3146], ["Bi", "4i", 0.4911, 0, 0.7602], ["As", "8j", 0.1559, 0.2221, 0.8153]], "relaxed_in": "r²SCAN+rVV10", "starting_structure": "a calculated one, made by putting other elements into a structure from the Materials Project or the Crystallography Open Database and relaxing it with the learned potential PET-OMat"}, "values": {"filled_shells": {"Ba 5p": {"electrons_per_atom": 6.0, "centre_eV": -14.02, "lower_mark_eV": -14.4, "upper_mark_eV": -13.2}, "Bi 6s": {"electrons_per_atom": 1.8, "centre_eV": -11.36, "lower_mark_eV": -13.6, "upper_mark_eV": -6.8}, "Bi 6p": {"electrons_per_atom": 3.1, "centre_eV": -3.43, "lower_mark_eV": null, "upper_mark_eV": -1.4}, "As 4s": {"electrons_per_atom": 1.8, "centre_eV": -10.8, "lower_mark_eV": -13.5, "upper_mark_eV": -7.0}, "As 4p": {"electrons_per_atom": 3.9, "centre_eV": -2.91, "lower_mark_eV": -6.8, "upper_mark_eV": -1.0}}, "states_at_the_fermi_level_per_eV_per_atom": 0.11, "mean_states_per_eV_per_atom_in_ranges_from_the_fermi_level": {"−1.5 to 0 eV": 0.34, "−0.3 to 0 eV": 0.083, "0 to 0.3 eV": 0.13, "0 to 1.5 eV": 0.49}, "shares_at_the_fermi_level_percent": {"As 4p": 61, "Bi 6p": 14, "Ba 5d": 13, "As 4s": 4, "Bi 6s": 4, "the rest": 4}, "states_at_the_fermi_level_per_eV_per_atom_of_its_element": {"Ba 5d": 0.057, "Bi 6s": 0.017, "Bi 6p": 0.061, "As 4s": 0.009, "As 4p": 0.14}}, "ground_state": {"method": "r²SCAN+rVV10", "program": "our DFT code", "energy_above_hull_meV_per_atom": 29, "magnetic_order": "none"}, "notes_on_the_results": {"notes": ["Part of Bi 6p lies far down, among the s bands, which pull its lower mark down to −8.7 eV, so that isn't given as a value.", "Within 1.5 eV of the Fermi level the density of states, per eV and atom and averaged over about 0.1 eV, is highest (0.77) at +1.25 eV. Within 1.5 eV of the Fermi level it is lowest (0.079) at −0.15 eV."]}, "run_times": {"this_property": ["Our DFT code, r²SCAN+rVV10 single point with density of states, 2 runs (8 atoms, 6×6×6 k-mesh, 11×11×11 k-mesh for the density of states): 40 to 42 s each on 16 vCPUs (AMD EPYC).", "Of these, the runs added for the analysis of the shells (methods run: r²SCAN+rVV10) used 11 vCPU-minutes.", "Of these, the runs added for the analysis of the Fermi level (methods run: r²SCAN+rVV10) used 11 vCPU-minutes.", "A calculation may also rest on runs that weren't added for it."]}}